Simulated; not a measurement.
{"formula": "La2Au3Ge5", "space_group": "Ibam", "property": "orbital make-up of the electronic states", "method": {"name": "r²SCAN, with Löwdin's projections of the states", "program": "our DFT code", "known_error": "In our tests on 61 crystals, our DFT code and VASP agreed within 0.05 eV on a centre and 1 point on a share nine times in ten, but another choice of orbitals often changes a share by 10 to 60% of itself, and typically moves a centre by 0.1 eV, or by 0.3 for an early metal's d and 0.7 for a metal's p."}, "notes": ["Our DFT code projects the states on free atoms' orbitals, made orthogonal by Löwdin's method, and our own script averages over energy, so counts and shares are approximate.", "A shell's centre is the mean energy of the middle 80% of its filled states, over all its element's atoms, and its marks are the means around their 10% and 90% points. Its count includes its share of the bonds, so a formally empty shell has one too.", "Energies are from the Fermi level, and states are counted down to −12 eV, or −17 for La 5d, Ge 4s and Ge 4p. A shell may have gaps between its marks, so its centre is a mean and needn't be a level. Weight in a distant band can pull a mark far out, and the centre too.", "Densities of states are of both spins, and are converged to about 5%, except beside narrow peaks and in dips. Those at the Fermi level are averaged over about 0.1 eV, so beside a steep edge they take in its tail.", "The rest of the states lies in shells that aren't named, such as most elements' outer s, or in no orbital, as between the atoms. Most metals' empty p shells aren't projected on, so their neighbours' counts and shares take in part of that weight.", "The d shell of La is wide enough to take in part of the neighbours' states, so its weight in the filled states and at the Fermi level can be too high.", "The f shell of La is empty in the free atom, so its count is mixed in from other states, and its weight in the filled states and at the Fermi level depends much on the projection.", "These states are calculated without spin–orbit coupling, which would split Au 5d."], "values": {"filled_shells": {"La 5d": {"electrons_per_atom": 2.1, "centre_eV": -3.15, "lower_mark_eV": -8.7, "upper_mark_eV": -0.6}, "La 4f": {"electrons_per_atom": 0.2, "centre_eV": -1.78, "lower_mark_eV": -5.9, "upper_mark_eV": -0.2}, "Au 5d": {"electrons_per_atom": 9.5, "centre_eV": -5.65, "lower_mark_eV": -6.9, "upper_mark_eV": -3.9}, "Ge 4s": {"electrons_per_atom": 1.5, "centre_eV": -8.86, "lower_mark_eV": -11.7, "upper_mark_eV": -2.7}, "Ge 4p": {"electrons_per_atom": 2.8, "centre_eV": -3.83, "lower_mark_eV": -7.9, "upper_mark_eV": -0.9}}, "states_at_the_fermi_level_per_eV_per_atom": 0.29, "mean_states_per_eV_per_atom_in_ranges_from_the_fermi_level": {"−1.5 to 0 eV": 0.35, "−0.3 to 0 eV": 0.28, "0 to 0.3 eV": 0.31, "0 to 1.5 eV": 0.79}, "shares_at_the_fermi_level_percent": {"Ge 4p": 44, "La 5d": 19, "Ge 4s": 10, "Au 5d": 9, "La 4f": 8, "the rest": 10}, "states_at_the_fermi_level_per_eV_per_atom_of_its_element": {"La 5d": 0.28, "La 4f": 0.12, "Au 5d": 0.09, "Ge 4s": 0.06, "Ge 4p": 0.25}}, "structure": {"cell": {"a": 10.143, "b": 12.779, "c": 6.561}, "sites": [["La", "8j", 0.2407, 0.3786, 0], ["Au", "4a", 0, 0, 0.25], ["Au", "8j", 0.1196, 0.6325, 0], ["Ge", "4b", 0.5, 0, 0.25], ["Ge", "8g", 0, 0.2389, 0.25], ["Ge", "8j", 0.1347, 0.1182, 0]], "relaxed_in": "r²SCAN", "starting_structure": "a calculated one from the Alexandria database"}, "ground_state": {"method": "r²SCAN", "program": "our DFT code", "energy_above_hull_meV_per_atom": 66, "magnetic_order": "none"}, "notes_on_the_results": {"notes": ["Within 1.5 eV of the Fermi level the density of states, per eV and atom and averaged over about 0.1 eV, is highest (3.95) at the upper end of that range. Within 1.5 eV of the Fermi level it is lowest (0.27) at −0.20 eV."]}, "run_times": {"this_property": ["Our DFT code, r²SCAN single point with density of states (20 atoms, 7×7×7 k-mesh, 12×12×12 k-mesh for the density of states): 3.8 min on 16 vCPUs (Intel Xeon)."]}}